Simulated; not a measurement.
{"formula": "ScFe2", "space_group": "P6_3/mmc", "property": "relaxed structure and ground state", "method": {"name": "vdW-DF2", "program": "VASP 6.6.1", "in_general": "The crystal is relaxed with density functional theory in VASP, a plane-wave PAW code, using vdW-DF2, a nonlocal van der Waals functional, with spin. DFT starts from a learned potential's guess (PET-MAD or PET-OMat) where that lies near the starting structure, and from the starting structure too where the guess goes far. A few collinear magnetic orders are tried wherever a moment survives, and the relaxation keeps the starting symmetry unless such an order lowers it. All this is at 0 K, for perfectly ordered crystals, without zero-point energy, spin–orbit coupling or a Hubbard U. VASP gives the energies, forces and stresses, and our own optimiser moves the atoms and the cell, with the stress corrected for the finite cutoff.", "caveats": ["This functional's exchange is a GGA's, which makes a magnetic insulator's gap far too narrow, or closes it. In our test rev-vdW-DF2 gave NiCl₂ 1.0 eV, where HSE06 gave 4.2."]}, "notes": ["This functional's exchange is a GGA's, which makes a magnetic insulator's gap far too narrow, or closes it. In our test rev-vdW-DF2 gave NiCl₂ 1.0 eV, where HSE06 gave 4.2."], "values": {"volume_Å3_per_atom": 14.75, "density_g_per_cm3": 5.88, "formation_energy_eV_per_atom": -0.296, "band_gap_eV": 0.0, "magnetic_order": "ferromagnetic", "net_spin_moment_μB_per_formula_unit": 2.73, "largest_atomic_spin_moment_μB": 1.77}, "structure": {"cell": {"a": 4.996, "c": 8.19}, "sites": [["Sc", "4f", "1/3", "2/3", 0.0623], ["Fe", "2a", 0, 0, 0], ["Fe", "6h", 0.8317, 0.6634, 0.25]], "relaxed_in": "vdW-DF2", "starting_structure": "a calculated one from the Materials Project", "before_relaxation": {"space_group": "P6_3/mmc", "cell": {"a": 4.988, "c": 8.138}, "sites": [["Sc", "4f", "1/3", "2/3", 0.0633], ["Fe", "2a", 0, 0, 0], ["Fe", "6h", 0.8331, 0.6662, 0.25]]}}, "notes_on_the_results": {"notes": ["Relaxed ScFe₂: space group P6_3/mmc, 12 atoms in the primitive cell, 14.75 Å³ per atom, 5.88 g/cm³", "Neighbours: Sc has 12 Fe at 2.93 Å and 4 Sc (3 at 3.06 and 1 at 3.08 Å). Fe1 has 6 Fe at 2.51 Å and 6 Sc at 2.93 Å [icosahedron]. Fe2 has 6 Fe (2 at 2.47, 2 at 2.51 and 2 at 2.52 Å) and 6 Sc at 2.93 Å [icosahedron].", "Formation energy: −0.296 eV per atom, from hcp Sc (space group P6_3/mmc) and ferromagnetic bcc Fe (space group Im-3m).", "Magnetism: ferromagnetic, with a net moment of 2.73 μB per formula unit (μ₀M = 0.719 T). The moments within atomic spheres, whose radii are about 0.4 of each atom's shortest bond and so grow with it, are Sc −0.43, Fe1 1.75, Fe2 1.77 μB. The opposed moments on Sc are too small to count in the order's name, and over 0.5 μB they would make it ferrimagnetic.", "This is the lowest state found from 16 collinear starts (one more did not converge). On the structure relaxed from parallel spins, rougher runs with fewer k-points give the states these energies in meV per Fe, by the share of pairs that are opposed: parallel, 0; none of Fe2–Fe2 at 2.47 Å and half of Fe1–Fe2 at 2.51 Å, +59; 2/3 of Fe2–Fe2 at 2.47 Å and none of Fe1–Fe2 at 2.51 Å, +63. With each relaxed and with the full k-points, the best other state lies 55 meV per Fe higher. The list leaves out further states, from +86 up.", "Band gap (vdW-DF2): none, so it is a metal. The density of states at the Fermi level, averaged over about 0.1 eV, is 0.81 per eV per atom. Its spin polarisation is 9%, in favour of the majority spin."]}, "run_times": {"this_calculation": ["VASP, vdW-DF2 single point, 16 runs (12 atoms): from 2.0 min (196 k-points, light settings) to 1.7 h (196 k-points, spin-polarised, light settings) on 16 vCPUs, summing to 5.0 h.", "VASP, vdW-DF2 single point, 4 runs (24 atoms, spin-polarised, light settings): from 22 min (72 k-points) to 4.2 h (96 k-points) on 32 vCPUs, summing to 5.5 h.", "The learned potential PET-OMat, finite-difference Hessian to precondition DFT's relaxation, 3 runs (12 atoms): 9 to 12 s each on 4 vCPUs (AMD EPYC), summing to 33 s.", "VASP, vdW-DF2 relaxation, 3 runs (12 atoms, spin-polarised): from 15 min (144 k-points, 3 steps) to 21 min (320 k-points, 3 steps) on 16 vCPUs (AMD EPYC), summing to 50 min.", "VASP, vdW-DF2 single point, with its SCF unconverged, 2 runs (24 atoms, 96 k-points, spin-polarised, light settings): 3.2 to 3.3 h each on 32 vCPUs (AMD EPYC).", "VASP, check of an input that wasn't run, unfinished: 2 s on 32 vCPUs (AMD EPYC).", "VASP, vdW-DF2 single point with band energies (12 atoms, 320 k-points, bands at 88 k-points, spin-polarised): 21 min on 16 vCPUs (AMD EPYC).", "Together these used 481 vCPU-hours."]}}